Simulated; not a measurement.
{"formula": "Ti2VO6", "space_group": "Pnnm", "property": "lattice thermal conductivity", "of": {"temperature_K": 600}, "method": {"name": "the phonons' Boltzmann equation with three-phonon, four-phonon and isotope scattering but none by spins, and wave-like tunnelling between branches, on forces from r²SCAN+U", "program": "The DFT code, phono3py 4.13 and FourPhonon 1.3, with our own scripts for the force constants", "known_error": "In our tests near 300 K, some in PBEsol, crystals that were too anharmonic for this method or had imaginary modes came out at 0.3 to 4 times the measured value."}, "notes": ["The crystal is taken as perfectly ordered, and any mixing of its elements on one kind of site, as in a solid solution, would usually lower the conductivity, and greatly if their masses differ widely.", "The forces are those of the antiferromagnetic state that was calculated, at 0 K. Heat that the spins carry is left out, and so is their scattering of phonons. That scattering would lower the lattice's part, above all where the spins are disordered. In our test at 300 K, MnF₂, MnO and MnTe, and NiO and Fe₂O₃ with a U, came out at 0.7 to 1.4 times their measured conductivities, but Cr₂O₃ at 3.4 times.", "An element's sites are numbered in the order in which the structure lists them.", "Wavevectors q are in the reciprocal axes of the conventional cell.", "The remaining notes are on the crystal's structure and ground state.", "r²SCAN+U can choose the wrong magnetic order, or give one to a crystal that really has none.", "A U can give moments to a compound with one d electron that really has none, as it does the metal SrVO₃, and VO₂, whose ions really pair."], "caution": "Some of these results are doubtful; see the notes after them.", "structure": {"cell": {"a": 4.665, "b": 4.969, "c": 8.412}, "sites": [["Ti", "4e", 0, 0, 0.1932], ["V", "2c", 0, 0.5, 0], ["O", "4g", 0.1867, 0.18, 0], ["O", "8h", 0.2337, 0.6668, 0.1712]], "relaxed_in": "r²SCAN+U (U = 1.4 eV on Ti and 1 eV on V)", "starting_structure": "a calculated one from the Alexandria database"}, "values": {"conductivity_W_per_m_K": null}, "ground_state": {"method": "r²SCAN+U", "program": "dft", "energy_above_hull_meV_per_atom": 50, "magnetic_order": "antiferromagnetic"}, "notes_on_the_results": {"notes": ["The conductivity isn't settled, since at 600 K the calculated widths of its phonons are on average 10.1% of their frequencies, and we trust this perturbation theory only up to 8%. The fitted force constants give no imaginary phonon.", "The solution itself came to 3.03 W/(m K), as a mean over directions. That and the figures below may be far off, and count as no values. In our tests, crystals that were too anharmonic mostly came out at 0.4 to 0.9 times their measured conductivities, but CuI at 4 times. The force constants were fitted to the forces in 78 randomly displaced supercells, with Born charges found by perturbation theory with PBEsol+U, on the crystal as relaxed in that, with a U of 2.4 eV on V.", "By direction, the solution came to 2.53 W/(m K) along a, 3.67 along b and 2.89 along c.", "The heat capacity is 3.50 MJ/(m³ K). In displacements as large as classical thermal motion's, the cubic forces are 20% of the harmonic ones. The strongest bonds set that figure, which says little of a loosely held atom. Over all the modes, most of which carry little heat, the phonons' widths are on average 10.1% of their frequencies. Four-phonon collisions make 15% of the scattering of those that carry the heat.", "Half of the heat is carried by phonons below 73 cm⁻¹, and nine tenths below 280, in a spectrum that reaches 821. Half is carried by free paths of over 11 nm, in modes that hold 0.43% of the heat capacity. Half is carried by phonons that are faster than 3.9 km/s, and half by those that live longer than 2.6 ps. These medians follow whichever modes still carry the heat, so more scattering can raise them.", "By frequency, in steps of 50 cm⁻¹ from zero, the shares of the heat are 22, 41, 10, 8, 6, 4, 2 and 2%, with 5% above 400. By branch, counted from the lowest at each wavevector, the first 6 carry 29, 18, 22, 1, 2 and 3%, and the other 48 together 26%.", "These are the 8 modes with the largest shares of the heat on this mesh of 405 wavevectors, each with its number of equivalent wavevectors, its frequency, speed and lifetime, and their joint share: branch 3 at q = (1/9, 0, 0), ×2, 53 cm⁻¹, 6.4 km/s, 14 ps, 6.2%; branch 3 at q = (0, 0, 1/5), ×2, 66 cm⁻¹, 8.2 km/s, 5.6 ps, 4.1%; branch 1 at q = (1/9, 1/9, 0), ×4, 47 cm⁻¹, 4.1 km/s, 14 ps, 4.0%; branch 3 at q = (0, 1/9, 0), ×2, 71 cm⁻¹, 9.4 km/s, 4.4 ps, 3.9%; branch 1 at q = (1/9, 0, 1/5), ×4, 38 cm⁻¹, 3.4 km/s, 17 ps, 3.6%; branch 1 at q = (1/9, 1/9, 1/5), ×8, 52 cm⁻¹, 3.9 km/s, 6.4 ps, 3.1%; branch 2 at q = (0, 1/9, 0), ×2, 38 cm⁻¹, 5.0 km/s, 9.0 ps, 2.2%; branch 2 at q = (0, 0, 1/5), ×2, 40 cm⁻¹, 4.9 km/s, 7.9 ps, 2.0%. The modes nearest Γ also stand for the longer waves that the mesh misses, so their shares, and those of the lowest frequencies, depend on the mesh. The four-phonon rates are sampled at random, so the lifetime and share of a mode that is scattered mostly that way can be far off.", "It would be 11% higher without four-phonon scattering, the same with one isotope of each element, and the same by relaxation times, which treat every collision as resisting the flow. Tunnelling between modes gives 39% of it, or 1.2 W/(m K), which is left out of the shares of the heat above. Our own correction for the longest sound waves, which phono3py's mesh samples poorly, gives 11% of the conductivity. In grains of 100 nm, whose walls scatter every phonon, it is 2.69 W/(m K), or 89% as much. That includes 1.2 W/(m K) of tunnelling, which was calculated again with the walls' scattering added to the modes' widths. Of the heat in those grains, tunnelling aside, half is carried below 86 cm⁻¹ and nine tenths below 309, and the lowest three branches carry 61%. With tunnelling, the conductivity within such a grain is 2.12 W/(m K) along a, 3.37 along b and 2.57 along c. Tunnelling isn't calculated again for the mean values without four-phonon scattering and with one isotope of each element, but is held at 1.2 W/(m K).", "By the fitted force constants, the lowest optical mode at Γ is 85 cm⁻¹, with 57% of its kinetic energy on V, 23% on O (15% on O1) and 20% on Ti; and the lowest mode of the waves that double the cell, at q = (0, 0, 1/2), is 73 cm⁻¹, moving the atoms mostly along a, with 46% of its kinetic energy on Ti, 31% on O (23% on O2) and 23% on V. A mode can be low because its atoms are heavy, so these shares needn't show which atom is held most loosely.", "At 600 K its phonons are strongly damped. Heat then also shifts their frequencies, which is left out, and can change the value by a third or more.", "A separate calculation of its harmonic spectrum, by frozen waves, found no imaginary mode at its own wavevectors.", "The remaining notes are on the crystal's structure and ground state.", "Another structure of this formula, one from Alexandria in space group P4_2/mnm, lies 29 meV per atom below the crystal."]}, "run_times": {"this_property": ["Drawing of randomly displaced supercells: 2 s on 4 vCPUs (Intel Xeon).", "r²SCAN+U single point, 82 runs (spin-polarised): from 31 s (54 atoms, 12 k-points) to 4.0 min (90 atoms, 3×3×3 k-mesh) on 16 vCPUs (AMD EPYC), summing to 1.7 h.", "PBEsol+U single point, 4 runs (18 atoms, spin-polarised): from 9 s (36 k-points, light settings) to 19 s (48 k-points) on 4 vCPUs (AMD EPYC), summing to 55 s.", "PBEsol+U single point (18 atoms, 192 k-points, spin-polarised): 14 s on 16 vCPUs (AMD EPYC).", "PBEsol+U search for the lowest filling of the orbitals, 2 runs (18 atoms, 18 k-points, spin-polarised, light settings): 8 to 44 s each on 4 vCPUs (AMD EPYC).", "PBEsol+U relaxation (18 atoms, 48 k-points, spin-polarised, 7 steps): 16 s on 16 vCPUs (AMD EPYC).", "PBEsol+U single point with band energies, 3 runs (18 atoms, 192 k-points, spin-polarised): from 12 s (bands at 10 k-points) to 24 s (bands at 36 k-points) on 16 vCPUs (AMD EPYC), summing to 59 s.", "PBEsol+U DFPT permittivity and Born charges with their ground state (18 atoms, 120 k-points, 480-point k-mesh for the field's response in a reduced basis, spin-polarised): 6.8 min on 16 vCPUs (AMD EPYC).", "phono3py and FourPhonon, phonon Boltzmann transport with three-phonon scattering and randomly sampled four-phonon processes, after a fit of force constants to given forces (18 atoms, 405 three-phonon q-points): 3.4 min on 16 vCPUs (AMD EPYC).", "Together these used 31 vCPU-hours."]}}